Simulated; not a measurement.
{"formula": "BaAg2S2", "space_group": "P-3m1", "property": "point defect", "of": {"defect": "interstitial H"}, "method": {"name": "DD-RSH-CAM supercell at one k-point, with the atoms held where r²SCAN left them after a search in PBEsol, and corrected for its size", "program": "VASP 6.6.1, with our DFT code for the band gap and the permittivities, and pydefect 0.10.1 for the correction", "known_error": "Hydrogen's levels were 0.13 eV from measured ones on average in eight semiconductors."}, "notes": ["Charges from +1 to −1 were calculated, in a supercell of 50 atoms whose images lie 10.5 Å apart. There, at one mean-value k-point, away from Γ, VASP relaxed eleven defect structures with PBEsol, and then, with r²SCAN, the best at each charge that the defect held. A relaxation stops, often at its first step in the second functional, once it is predicted to gain under 4 meV more in the first or 8 meV in the second, and that gain is counted. One that runs out of steps may have up to 50 meV left. The size correction (after Kumagai and Oba) uses a static permittivity of 13.4 to 15.9 by axis.", "Only its likeliest places were calculated, so a lower one may have been missed. Only the nearest neighbours are listed, so longer bonds may be left out.", "The remaining notes are on the crystal's structure and ground state.", "A real form can lie above another if it is made at high pressure or temperature. DFT can also misrank two forms, as r²SCAN puts rutile above anatase, and hcp Co above bcc.", "r²SCAN puts Cu's and Ag's filled d levels too high, so such a compound's gap is typically 0.6 to 1.1 eV too narrow, and can close."], "caution": "The crystal's structure or ground state is in some doubt; see the notes after the results.", "values": {"host_band_gap_eV": 2.41, "stable_charges": [1, -1], "transition_levels": [{"charges": "+1/-1", "above_valence_band_eV": 1.84, "below_conduction_band_eV": 0.57}]}, "structure": {"cell": {"a": 4.385, "c": 7.241}, "sites": [["Ag", "2d", "1/3", "2/3", 0.3764], ["Ba", "1a", 0, 0, 0], ["S", "2d", "1/3", "2/3", 0.7441]], "relaxed_in": "r²SCAN", "starting_structure": "a measured one from the Crystallography Open Database"}, "ground_state": {"method": "r²SCAN", "program": "our DFT code", "energy_above_hull_meV_per_atom": 26, "magnetic_order": "none"}, "notes_on_the_results": {"notes": ["VASP then ran DD-RSH-CAM on three of the defect's structures and on the perfect cell, with the atoms held. Those are the states that were stable in r²SCAN or might become so, and the hybrid hasn't tested any other charge. The valence-band top is the perfect cell's highest level, moved by r²SCAN's step from its k-point to the true top, and the gap of 2.4 eV is DD-RSH-CAM's by our DFT code. DD-RSH-CAM's share of exact exchange falls from 100% at short range to 16% at long range, which is the inverse of the crystal's electronic permittivity, and is half way between at 0.4 Å.", "As the Fermi level rises through the gap, the defect's charge goes from +1 to −1. (+1/−1) lies 1.84 eV above the valence-band top and 0.57 eV below the conduction-band bottom. It takes more than one electron at once (negative U), and there the charge 0 lies 0.56 eV higher by a hydrogen-like estimate.", "Counting from the valence-band top, the study from r²SCAN's energies, in HSE06's gap of 2.0 eV, has (+1/−1) at 1.48 eV. That puts (+1/−1) 0.49 eV below HSE06's conduction-band bottom.", "At a charge of +1, it has 1 S at 1.35 Å, and 2 Ag atoms have moved 0.7 to 1.0 Å away from it. At a charge of −1, it has 1 Ag at 1.78 Å and 3 Ba at 2.58 Å.", "The remaining notes are on the crystal's structure and ground state.", "The crystal lies 26 meV per atom above another structure of this formula, one from our own calculations in space group R-3."]}, "run_times": {"this_property": ["Our DFT code, r²SCAN DFPT permittivity and Born charges with their ground state (5 atoms, 240 k-points, further k-points of its own for the field's response): 22 s on 16 vCPUs (AMD EPYC).", "Our DFT code, RPA@r²SCAN dielectric matrix at one q-point with its ground state (5 atoms, 9 k-points, 1,082 empty bands, 150 eV screening cutoff): 19 s on 16 vCPUs (Intel Xeon).", "Our DFT code, DD-RSH-CAM single point (5 atoms, 144 k-points): 12 s on 16 vCPUs (AMD EPYC).", "Our DFT code, r²SCAN single point (5 atoms, 108 k-points): 7 s on 4 vCPUs (Intel Xeon).", "Our DFT code, HSE06 single point (5 atoms, 144 k-points): 25 s on 16 vCPUs (Intel Xeon).", "Our DFT code, r²SCAN single point with band energies (5 atoms, 196 k-points, bands at 4 k-points): 9 s on 4 vCPUs (Intel Xeon).", "Our DFT code, r²SCAN DFPT Γ-point phonons, permittivity and Born charges with their ground state (5 atoms, 240 k-points, further k-points of its own for the field's response): 23 s on 16 vCPUs (AMD EPYC).", "pydefect, finite-size charge corrections, 13 runs: 2 to 3 s each on 4 vCPUs, summing to 32 s.", "Its runs, timed or not, include those on the perfect crystal, and the semilocal search for the defect's structures."]}}